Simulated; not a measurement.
{"formula": "SrAg2SiS4", "space_group": "I222", "property": "point defect", "of": {"defect": "Sr vacancy"}, "method": {"name": "r²SCAN supercell at one k-point, searched from several starting structures in PBEsol, corrected for its size, and set against HSE06's band edges", "program": "VASP 6.6.1, with our DFT code for the band edges and the permittivity, and pydefect 0.10.1 for the correction"}, "notes": ["Charges from +2 to −2 were calculated, in a supercell of 48 atoms whose images lie 10.2 Å apart. There, at one mean-value k-point, away from Γ, VASP relaxed 13 defect structures with PBEsol, and then, with r²SCAN, the best at each charge that the defect held. A relaxation stops, often at its first step in the second functional, once it is predicted to gain under 4 meV more in the first or 8 meV in the second, and that gain is counted. One that runs out of steps may have up to 50 meV left. The size correction (after Kumagai and Oba) uses a static permittivity of 10.4 to 14.7 by axis.", "At a charge of 0 or above, the vacancy's holes can bond the anions around it in many ways. So further starting structures brought those anions together, or moved one towards the empty site. The most promising new structures, if any, were also relaxed in r²SCAN, and count where it finds them clearly lower. A still lower one isn't ruled out.", "The remaining notes are on the crystal's structure and ground state.", "r²SCAN puts Cu's and Ag's filled d levels too high, so such a compound's gap is typically 0.6 to 1.1 eV too narrow, and can close."], "values": {"host_band_gap_eV": 1.71, "stable_charges": [0, -1, -2], "transition_levels": [{"charges": "0/-1", "above_valence_band_eV": 0.04, "below_conduction_band_eV": 1.67, "kind": "shallow acceptor"}, {"charges": "-1/-2", "above_valence_band_eV": 0.16, "below_conduction_band_eV": 1.55, "kind": "shallow acceptor"}], "formation_energy_with_fermi_level_at_valence_band_top_eV": {"0": -0.04, "-1": 0.0, "-2": 0.16}, "formation_energy_with_fermi_level_in_mid_gap_eV": -1.54, "growth_for_these_energies": {"favours_the_defect": "most", "chemical_potentials_from_elements_at_0_K_eV": {"Sr": -5.35}, "in_equilibrium_with": ["elemental S", "solid Ag₁₀Si₃S₁₁ from the Materials Project", "solid SiS₂ from the Materials Project"]}, "opposite_growth": {"chemical_potentials_from_elements_at_0_K_eV": {"Sr": -4.56}, "in_equilibrium_with": ["elemental Ag", "solid Sr₂SiS₄ from the Materials Project"], "adds_to_formation_energy_eV": 0.79}}, "structure": {"cell": {"a": 6.747, "b": 6.841, "c": 7.626}, "sites": [["Ag", "4i", 0, 0, 0.2966], ["Sr", "2b", 0.5, 0, 0], ["Si", "2d", 0, 0.5, 0], ["S", "8k", 0.1827, 0.3164, 0.8422]], "relaxed_in": "r²SCAN", "starting_structure": "a calculated one, made by putting other elements into a structure from the Materials Project or the Crystallography Open Database and relaxing it with the learned potential PET-OMat"}, "ground_state": {"method": "r²SCAN", "program": "our DFT code", "energy_above_hull_meV_per_atom": 0, "magnetic_order": "none"}, "notes_on_the_results": {"notes": ["Aligned by the mean electrostatic potential, HSE06's valence-band top lies 0.43 eV below r²SCAN's, and its conduction-band bottom 0.15 eV above r²SCAN's, whose gap is 1.13 eV with the supercell's settings. Unless it is said below, a deep level stays put while those edges move, so its depth changes by that edge's shift.", "The level (0/−1) is shallow: no deeper state of its hole was found by a search that began in PBEsol, and a hydrogen-like model with a calculated band mass of 0.43 free-electron masses binds it by roughly 0.04 eV. The level (−1/−2) is shallow: no deeper state of its hole was found by a search that began in PBEsol, and a hydrogen-like model with a calculated band mass of 0.43 free-electron masses binds it by roughly 0.16 eV.", "At a charge of −2, its 8 nearest S (at first 3.15 to 3.27 Å away) move about 0.15 Å outwards, its 4 nearest Ag (at first 3.76 Å away) move about 0.3 Å inwards, and its 2 nearest Si (at first 3.81 Å away) move about 0.05 Å outwards.", "With the Fermi level less than 1.70 eV below the conduction-band bottom its energy is below zero, so it would form until it had pushed the Fermi level back. When neutral it costs about nothing, so it mixes freely with the host."], "on_the_method": {"known_error": "This sort of defect wasn't checked systematically, but donors' levels deeper than 0.1 eV were 0.4 eV from measured ones on average, and anion vacancies' 0.6 eV; formation energies were 0.5 eV off for Schottky and Frenkel pairs, nearly all in halides, and a like calculation of neutral oxygen vacancies was 0.8 eV off."}}, "run_times": {"this_property": ["Our DFT code, r²SCAN single point (8 atoms, 4×4×4 k-mesh): 5 s on 4 vCPUs (AMD EPYC).", "Our DFT code, HSE06 single point (8 atoms, 96 k-points): 4.3 min on 16 vCPUs (AMD EPYC).", "Our DFT code, r²SCAN single point with band energies (8 atoms, 108 k-points, bands at 4 k-points): 11 s on 4 vCPUs (AMD EPYC).", "Our DFT code, r²SCAN DFPT Γ-point phonons, permittivity and Born charges with their ground state (8 atoms, 96 k-points, further k-points of its own for the field's response): 96 s on 4 vCPUs (Intel Xeon Platinum 8488C).", "pydefect, finite-size charge corrections, 6 runs: 2 to 3 s each on 4 vCPUs (AMD EPYC), summing to 15 s.", "Its runs, timed or not, include those on the perfect crystal, and any on an element, but not those behind its hull of competing phases."]}}